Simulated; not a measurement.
{"material": "P4/nmm ZrSiSe(001) on P4₂/mnm TaO₂(110)", "family": "joints between two conductors", "design": {"substrate": "TaO2", "film": "ZrSiSe", "fit": 1}, "method": "One abrupt interface between two stoichiometric slabs in vacuum, at 0 K, with the film strained to the substrate. Indices are on the axes of each space group's standard setting. Each crystal was relaxed beforehand in r²SCAN+rVV10 in VASP. The learned potential PET-MAD ranked its faces and endings, and with D3 chose the arrangement, and but for magnetic metals and some other magnets set the film's thinning and inner displacements and each slab's far face, which DFT holds as they are. r²SCAN+rVV10 in our DFT code (PAW, 480 eV, dipole correction) relaxed up to 6 Å on each side of the interface, and the same atoms of each slab alone, for up to three pairs of endings. The values are those of the pair with the highest work of separation less the cost of its two cuts, which is the potential's less what the bare slabs gain in DFT.", "check_against_measurements": {"summary": "The works were compared with published values for 30 pairs. The 6 pairs of solid elements, whose values rest on estimated surface energies, were 0.27 J/m² off (root mean square), but the 24 of a metal on a carbide, nitride or boride, mostly measured as liquid drops and then raised by 28% (the median by which the solid metals' calculated surface energies exceed their liquids' measured surface tensions), were 1.3 J/m² too high on average, and their differences hardly beat predicting none (1.15 against 1.26 J/m²). The work functions of 41 faces, nearly all of elements, were 0.31 eV off, and 0.11 eV too low on average. Works between other compounds, and the distance, are unchecked. About a fifth of the library was added after this comparison: most of its magnets, ordered alloys and semimetals, every crystal of over 24 atoms, and those with Pr, Nd or a noble gas.", "properties": {"work of separation": {"bar": "missed, with an error in a change of 1.18 J/m², against a bar of 0.45 and 1.44 for predicting no change", "least_change_taken_as_resolved": "1.45 J/m²"}, "contact potential": {"bar": "missed, with an error in a change of 0.41 eV, against a bar of 0.30 and 0.82 for predicting no change", "least_change_taken_as_resolved": "0.45 eV"}}}, "warnings": ["Nothing tests how far the two crystals would react in time, or whether this interface could be grown. Other faces, endings or oxygen contents can give very different values."], "caution": "Some of these results are doubtful; see the notes after them.", "substrate": {"formula": "TaO2", "space_group": "P4_2/mnm", "lattice_lengths_A": [4.948, 4.948, 2.853], "face": "(110)", "cells_in_the_ending": 1, "outer_planes_before_relaxing": "O, Ta₂O₂ at 1.5 Å", "on_the_relaxed_bare_face": "each element's outermost atom lies at a depth of 0.0 Å for O and 1.3 Å for Ta", "bare_work_function_eV": 4.25}, "film": {"formula": "ZrSiSe", "space_group": "P4/nmm", "lattice_lengths_A": [3.61, 3.61, 8.538], "face": "(001)", "cells_in_the_ending": 1, "outer_planes_before_relaxing": "Se, Zr at 1.0 Å", "on_the_relaxed_bare_face": "each element's outermost atom lies at a depth of 0.0 Å for Se, 1.2 Å for Zr and 3.3 Å for Si", "note": "The lattice lengths are the unstrained crystal's, and the bare levels the strained film's.", "bare_work_function_eV": 4.9}, "fit": "8 cells of ZrSiSe(001) on 5 of TaO₂(110), with [100] along [1-10], in 99.8 Å² and 216 atoms; the film is strained by −1.2% and −3.1% in the plane and +3.1% along its normal", "values": {"work_of_separation_J_per_m2": 0.46, "shortest_distance_across_A": 2.47, "contact_potential_eV": 0.64}, "standard_errors": {}, "definitions": {"work_of_separation_J_per_m2": "The energy to part the interface into two relaxed slabs, with the film still strained.", "shortest_distance_across_A": "The shortest distance between an atom of the substrate and one of the film.", "contact_potential_eV": "The film's work function less the substrate's, on the bare faces that join."}, "search": ["the learned potential PET-MAD, with D3's dispersion, relaxed 32 placings, and has a work of separation of 0.55 J/m² for this one", "TaO₂ ends, before relaxing and in one cell of its face, in O, Ta₂O₂ at 1.5 Å", "ZrSiSe ends, before relaxing and in one cell of its face, in Se, Zr at 1.0 Å"], "other_endings": [], "bonding": "shortest distance across 2.47 Å (Zr–O, the film's atom first); contacts within 1.17 times their covalent radii and 0.7 Å of both atoms' shortest: Zr–O 1.0 per nm² at 2.47 Å, Se–Ta 4.0 per nm² at 3.04–3.22 Å", "structure": {"cell_A": [[0.0, 6.998, 0.0], [-14.267, 0.0, 0.0], [0.0, 0.0, 44.8]], "symbols": "O Ta Ta O O O O Ta Ta O O O O Ta Ta O O O O Ta Ta O O O O Ta Ta O O O O Ta Ta O O O O Ta Ta O O O O Ta Ta O O O O Ta Ta O O O O Ta Ta O O O O Ta Ta O O O O Ta Ta O O O O Ta Ta O O O O Ta Ta O O O O Ta Ta O O O O Ta Ta O O O O Ta Ta O O O O Ta Ta O O O O Ta Ta O O O O Ta Ta O O O Se Zr Si Si Zr Se Se Zr Si Si Zr Se Se Zr Si Si Zr Se Se Zr Si Si Zr Se Se Zr Si Si Zr Se Se Zr Si Si Zr Se Se Zr Si Si Zr Se Se Zr Si Si Zr Se Se Zr Si Si Zr Se Se Zr Si Si Zr Se Se Zr Si Si Zr Se Se Zr Si Si Zr Se Se Zr Si Si Zr Se Se Zr Si Si Zr Se Se Zr Si Si Zr Se Se Zr Si Si Zr Se", "substrate_atoms": 120, "positions_from_the_learned_potential_A": [[-11.41, 0.0, 7.23], [-11.4, 3.49, 8.8], [-9.98, 6.99, 8.48], [-9.98, 2.08, 8.36], [-9.98, 4.9, 8.34], [-11.41, 6.99, 9.97], [-11.41, 3.5, 10.65], [-11.41, 7.0, 12.11], [-9.99, 3.5, 12.19], [-9.99, 5.49, 12.05], [-9.99, 1.5, 12.05], [-11.41, 3.5, 13.64], [-11.41, 0.0, 14.13], [-11.42, 3.49, 15.67], [-9.88, 6.98, 15.64], [-10.0, 1.97, 15.69], [-10.0, 5.01, 15.56], [-11.43, 6.89, 17.07], [-11.42, 3.72, 17.63], [-11.42, 0.11, 18.97], [-10.13, 3.61, 19.21], [-9.99, 5.6, 19.32], [-10.04, 1.65, 18.83], [-11.43, 3.24, 20.68], [-8.56, 0.0, 7.23], [-8.55, 3.49, 8.8], [-7.13, 6.99, 8.48], [-7.13, 2.08, 8.36], [-7.13, 4.9, 8.34], [-8.56, 6.99, 9.97], [-8.56, 3.5, 10.65], [-8.56, 7.0, 12.11], [-7.13, 3.5, 12.19], [-7.13, 5.49, 12.05], [-7.14, 1.5, 12.05], [-8.56, 3.5, 13.64], [-8.56, 0.0, 14.13], [-8.66, 3.5, 15.71], [-7.21, 6.97, 15.65], [-7.18, 2.05, 15.66], [-7.19, 4.94, 15.56], [-8.57, 6.91, 17.24], [-8.6, 3.66, 17.71], [-8.73, 0.17, 19.15], [-7.19, 3.72, 19.21], [-7.18, 5.75, 19.37], [-7.18, 1.45, 19.07], [-8.51, 3.31, 20.44], [-5.7, 0.0, 7.23], [-5.7, 3.49, 8.8], [-4.27, 6.99, 8.48], [-4.27, 2.08, 8.36], [-4.27, 4.9, 8.34], [-5.7, 6.99, 9.97], [-5.71, 3.5, 10.65], [-5.71, 7.0, 12.11], [-4.28, 3.5, 12.19], [-4.28, 5.49, 12.05], [-4.28, 1.5, 12.05], [-5.71, 3.5, 13.64], [-5.71, 0.0, 14.13], [-5.62, 3.48, 15.64], [-4.15, 6.97, 15.64], [-4.32, 1.92, 15.52], [-4.33, 5.04, 15.49], [-5.7, 6.93, 17.07], [-6.03, 3.71, 17.55], [-5.63, 0.12, 19.05], [-4.29, 3.58, 18.53], [-4.29, 5.56, 18.92], [-4.29, 1.59, 18.6], [-5.58, 3.38, 20.01], [-2.85, 0.0, 7.23], [-2.84, 3.49, 8.8], [-1.42, 6.99, 8.48], [-1.42, 2.08, 8.36], [-1.42, 4.9, 8.34], [-2.85, 6.99, 9.97], [-2.85, 3.5, 10.65], [-2.85, 7.0, 12.11], [-1.42, 3.5, 12.19], [-1.43, 5.49, 12.05], [-1.43, 1.5, 12.05], [-2.85, 3.5, 13.64], [-2.85, 0.0, 14.13], [-2.96, 3.48, 15.64], [-1.41, 6.97, 15.67], [-1.42, 2.04, 15.67], [-1.4, 4.94, 15.56], [-2.83, 6.92, 17.18], [-2.55, 3.72, 17.55], [-2.97, 0.13, 19.16], [-1.39, 3.72, 19.2], [-1.39, 5.75, 19.38], [-1.39, 1.45, 19.08], [-3.0, 3.38, 20.01], [-14.26, 0.0, 7.23], [-14.26, 3.49, 8.8], [-12.83, 6.99, 8.48], [-12.83, 2.08, 8.36], [-12.83, 4.9, 8.34], [-14.26, 6.99, 9.97], [-0.0, 3.5, 10.65], [-0.0, 7.0, 12.11], [-12.84, 3.5, 12.19], [-12.84, 5.49, 12.05], [-12.84, 1.5, 12.05], [0.0, 3.5, 13.64], [0.0, 0.0, 14.13], [-14.18, 3.5, 15.7], [-12.92, 6.98, 15.61], [-12.85, 1.97, 15.69], [-12.86, 5.01, 15.56], [-14.22, 6.91, 17.2], [-14.25, 3.67, 17.7], [-14.11, 0.16, 19.12], [-12.72, 3.61, 19.2], [-12.85, 5.6, 19.32], [-12.82, 1.65, 18.83], [-0.06, 3.32, 20.43], [-4.3, 2.93, 37.57], [-2.52, 1.18, 36.4], [-4.31, 1.18, 34.25], [-2.53, 2.93, 34.24], [-4.31, 2.93, 32.08], [-2.53, 1.18, 30.99], [-4.31, 2.93, 28.71], [-2.53, 1.18, 27.62], [-4.31, 1.18, 25.47], [-2.52, 2.93, 25.44], [-4.31, 2.91, 23.32], [-2.57, 1.1, 22.04], [-0.74, 2.93, 37.57], [-13.22, 1.18, 36.4], [-0.74, 1.18, 34.25], [-13.23, 2.93, 34.24], [-0.74, 2.93, 32.08], [-13.23, 1.18, 30.99], [-0.74, 2.93, 28.71], [-13.23, 1.18, 27.62], [-0.74, 1.19, 25.47], [-13.22, 2.92, 25.43], [-0.72, 2.91, 23.28], [-13.27, 1.02, 22.0], [-11.44, 2.93, 37.57], [-9.66, 1.18, 36.4], [-11.44, 1.18, 34.25], [-9.66, 2.93, 34.24], [-11.44, 2.93, 32.08], [-9.66, 1.18, 30.99], [-11.44, 2.93, 28.71], [-9.66, 1.18, 27.62], [-11.44, 1.2, 25.45], [-9.67, 2.92, 25.43], [-11.44, 2.92, 23.16], [-9.62, 1.02, 22.0], [-7.87, 2.93, 37.57], [-6.09, 1.18, 36.4], [-7.88, 1.18, 34.25], [-6.09, 2.93, 34.24], [-7.88, 2.93, 32.08], [-6.09, 1.18, 30.99], [-7.88, 2.93, 28.71], [-6.09, 1.18, 27.62], [-7.88, 1.19, 25.47], [-6.1, 2.93, 25.45], [-7.89, 2.91, 23.28], [-6.06, 1.1, 22.05], [-4.3, 6.43, 37.57], [-2.52, 4.68, 36.4], [-4.31, 4.68, 34.25], [-2.53, 6.43, 34.24], [-4.31, 6.43, 32.08], [-2.53, 4.68, 30.99], [-4.31, 6.43, 28.71], [-2.53, 4.68, 27.62], [-4.31, 4.68, 25.48], [-2.53, 6.43, 25.48], [-4.31, 6.44, 23.35], [-2.52, 4.72, 22.33], [-0.74, 6.43, 37.57], [-13.22, 4.68, 36.4], [-0.74, 4.68, 34.25], [-13.23, 6.43, 34.24], [-0.74, 6.43, 32.08], [-13.23, 4.68, 30.99], [-0.74, 6.43, 28.71], [-13.23, 4.68, 27.62], [-0.74, 4.67, 25.48], [-13.23, 6.44, 25.49], [-0.76, 6.44, 23.38], [-13.23, 4.77, 22.39], [-11.44, 6.43, 37.57], [-9.66, 4.68, 36.4], [-11.44, 4.68, 34.25], [-9.66, 6.43, 34.24], [-11.44, 6.43, 32.08], [-9.66, 4.68, 30.99], [-11.44, 6.43, 28.71], [-9.66, 4.68, 27.62], [-11.45, 4.67, 25.47], [-9.66, 6.44, 25.49], [-11.44, 6.45, 23.37], [-9.66, 4.77, 22.39], [-7.87, 6.43, 37.57], [-6.09, 4.68, 36.4], [-7.88, 4.68, 34.25], [-6.09, 6.43, 34.24], [-7.88, 6.43, 32.08], [-6.09, 4.68, 30.99], [-7.88, 6.43, 28.71], [-6.09, 4.68, 27.62], [-7.88, 4.67, 25.48], [-6.09, 6.43, 25.49], [-7.86, 6.44, 23.38], [-6.1, 4.72, 22.33]], "relaxed_positions_A": [[-11.41, 0.0, 7.23], [-11.4, 3.49, 8.8], [-9.98, 6.99, 8.48], [-9.98, 2.08, 8.36], [-9.98, 4.9, 8.34], [-11.41, 6.99, 9.97], [-11.41, 3.5, 10.65], [-11.41, 7.0, 12.11], [-9.99, 3.5, 12.19], [-9.99, 5.49, 12.05], [-9.99, 1.5, 12.05], [-11.41, 3.5, 13.64], [-11.41, 0.0, 14.13], [-11.44, 3.5, 15.69], [-9.9, 6.99, 15.64], [-10.0, 2.0, 15.66], [-9.99, 4.99, 15.55], [-11.44, 6.89, 17.07], [-11.41, 3.67, 17.63], [-11.43, 0.05, 19.01], [-10.13, 3.55, 19.23], [-9.99, 5.52, 19.28], [-10.03, 1.61, 18.86], [-11.43, 3.23, 20.73], [-8.56, 0.0, 7.23], [-8.55, 3.49, 8.8], [-7.13, 6.99, 8.48], [-7.13, 2.08, 8.36], [-7.13, 4.9, 8.34], [-8.56, 6.99, 9.97], [-8.56, 3.5, 10.65], [-8.56, 7.0, 12.11], [-7.13, 3.5, 12.19], [-7.13, 5.49, 12.05], [-7.14, 1.5, 12.05], [-8.56, 3.5, 13.64], [-8.56, 0.0, 14.13], [-8.6, 3.51, 15.75], [-7.2, 6.98, 15.64], [-7.2, 2.03, 15.64], [-7.2, 4.97, 15.56], [-8.59, 6.92, 17.21], [-8.62, 3.63, 17.69], [-8.75, 0.11, 19.14], [-7.19, 3.62, 19.25], [-7.2, 5.69, 19.35], [-7.21, 1.46, 19.1], [-8.53, 3.32, 20.51], [-5.7, 0.0, 7.23], [-5.7, 3.49, 8.8], [-4.27, 6.99, 8.48], [-4.27, 2.08, 8.36], [-4.27, 4.9, 8.34], [-5.7, 6.99, 9.97], [-5.71, 3.5, 10.65], [-5.71, 7.0, 12.11], [-4.28, 3.5, 12.19], [-4.28, 5.49, 12.05], [-4.28, 1.5, 12.05], [-5.71, 3.5, 13.64], [-5.71, 0.0, 14.13], [-5.6, 3.49, 15.68], [-4.17, 6.99, 15.64], [-4.34, 1.91, 15.54], [-4.34, 5.07, 15.5], [-5.71, 6.96, 17.09], [-6.06, 3.63, 17.59], [-5.63, 0.09, 19.06], [-4.29, 3.57, 18.51], [-4.29, 5.52, 18.9], [-4.29, 1.58, 18.69], [-5.57, 3.41, 20.06], [-2.85, 0.0, 7.23], [-2.84, 3.49, 8.8], [-1.42, 6.99, 8.48], [-1.42, 2.08, 8.36], [-1.42, 4.9, 8.34], [-2.85, 6.99, 9.97], [-2.85, 3.5, 10.65], [-2.85, 7.0, 12.11], [-1.42, 3.5, 12.19], [-1.43, 5.49, 12.05], [-1.43, 1.5, 12.05], [-2.85, 3.5, 13.64], [-2.85, 0.0, 14.13], [-3.0, 3.49, 15.68], [-1.45, 6.98, 15.66], [-1.4, 2.03, 15.63], [-1.4, 4.97, 15.55], [-2.83, 6.96, 17.19], [-2.54, 3.64, 17.58], [-2.97, 0.1, 19.19], [-1.39, 3.62, 19.24], [-1.38, 5.69, 19.34], [-1.36, 1.46, 19.08], [-3.01, 3.41, 20.05], [-14.26, 0.0, 7.23], [-14.26, 3.49, 8.8], [-12.83, 6.99, 8.48], [-12.83, 2.08, 8.36], [-12.83, 4.9, 8.34], [-14.26, 6.99, 9.97], [-0.0, 3.5, 10.65], [-0.0, 7.0, 12.11], [-12.84, 3.5, 12.19], [-12.84, 5.49, 12.05], [-12.84, 1.5, 12.05], [0.0, 3.5, 13.64], [0.0, 0.0, 14.13], [-14.24, 3.5, 15.74], [-12.88, 6.98, 15.58], [-12.86, 1.98, 15.66], [-12.87, 5.0, 15.54], [-14.2, 6.92, 17.15], [-14.23, 3.62, 17.68], [-14.11, 0.11, 19.08], [-12.73, 3.55, 19.22], [-12.87, 5.52, 19.26], [-12.82, 1.61, 18.85], [-0.05, 3.32, 20.5], [-4.3, 2.91, 37.65], [-2.52, 1.16, 36.48], [-4.31, 1.16, 34.33], [-2.53, 2.91, 34.32], [-4.31, 2.91, 32.16], [-2.53, 1.17, 31.07], [-4.31, 2.92, 28.79], [-2.53, 1.17, 27.7], [-4.31, 1.18, 25.53], [-2.52, 2.91, 25.5], [-4.31, 2.89, 23.34], [-2.57, 1.08, 22.03], [-0.74, 2.91, 37.65], [-13.22, 1.16, 36.48], [-0.74, 1.16, 34.33], [-13.23, 2.91, 34.32], [-0.74, 2.91, 32.16], [-13.23, 1.17, 31.07], [-0.74, 2.92, 28.79], [-13.23, 1.17, 27.7], [-0.74, 1.18, 25.53], [-13.22, 2.9, 25.47], [-0.73, 2.9, 23.3], [-13.27, 1.02, 22.05], [-11.44, 2.91, 37.65], [-9.65, 1.16, 36.48], [-11.44, 1.16, 34.33], [-9.66, 2.91, 34.32], [-11.44, 2.91, 32.16], [-9.66, 1.17, 31.07], [-11.44, 2.92, 28.79], [-9.66, 1.17, 27.7], [-11.44, 1.19, 25.52], [-9.67, 2.9, 25.48], [-11.44, 2.9, 23.18], [-9.61, 1.02, 22.05], [-7.87, 2.91, 37.65], [-6.09, 1.16, 36.48], [-7.87, 1.16, 34.33], [-6.09, 2.91, 34.32], [-7.88, 2.91, 32.16], [-6.09, 1.17, 31.07], [-7.88, 2.92, 28.79], [-6.09, 1.17, 27.7], [-7.88, 1.18, 25.54], [-6.1, 2.91, 25.5], [-7.89, 2.9, 23.3], [-6.06, 1.09, 22.07], [-4.3, 6.41, 37.65], [-2.52, 4.66, 36.48], [-4.31, 4.66, 34.33], [-2.53, 6.41, 34.32], [-4.31, 6.41, 32.16], [-2.53, 4.66, 31.07], [-4.31, 6.41, 28.79], [-2.53, 4.66, 27.7], [-4.31, 4.65, 25.54], [-2.53, 6.42, 25.54], [-4.31, 6.42, 23.4], [-2.52, 4.71, 22.38], [-0.74, 6.41, 37.65], [-13.22, 4.66, 36.48], [-0.74, 4.66, 34.33], [-13.23, 6.41, 34.32], [-0.74, 6.41, 32.16], [-13.23, 4.66, 31.07], [-0.74, 6.41, 28.79], [-13.23, 4.66, 27.7], [-0.74, 4.65, 25.54], [-13.23, 6.43, 25.55], [-0.76, 6.43, 23.42], [-13.22, 4.77, 22.44], [-11.44, 6.41, 37.65], [-9.65, 4.66, 36.48], [-11.44, 4.66, 34.33], [-9.66, 6.41, 34.32], [-11.44, 6.41, 32.16], [-9.66, 4.66, 31.07], [-11.44, 6.41, 28.79], [-9.66, 4.66, 27.7], [-11.44, 4.65, 25.53], [-9.66, 6.43, 25.55], [-11.44, 6.44, 23.43], [-9.66, 4.77, 22.44], [-7.87, 6.41, 37.65], [-6.09, 4.66, 36.48], [-7.87, 4.66, 34.33], [-6.09, 6.41, 34.32], [-7.88, 6.41, 32.16], [-6.09, 4.66, 31.07], [-7.88, 6.41, 28.79], [-6.09, 4.66, 27.7], [-7.88, 4.65, 25.54], [-6.09, 6.42, 25.55], [-7.86, 6.43, 23.42], [-6.1, 4.71, 22.39]], "largest_force_eV_per_A": 0.054}, "notes_on_the_results": {"warnings": ["ZrSiSe has few states at its Fermi level, which its faces, strain or doping can therefore move, and it's calculated without spin–orbit coupling."]}, "run_times": ["structure search with the learned potential PET-MAD and D3 (216 atoms): 490 s on 16 vCPUs (Intel Xeon).", "r²SCAN+rVV10 relaxation of a slab in our DFT code, 3 runs (96 to 216 atoms): 154 to 1,938 s each on 16 vCPUs (AMD EPYC, Intel Xeon).", "r²SCAN+rVV10 single point of a slab in our DFT code (216 atoms): 401 s on 60 vCPUs (AMD EPYC).", "r²SCAN+rVV10 single point of a slab in our DFT code, 2 runs (96 to 120 atoms): 199 to 266 s each on 16 vCPUs (Intel Xeon)."]}